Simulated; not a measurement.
{"title": "First ligand exchange, on β-Si₃N₄(0001) with 6.0 NH₂ and 6.0 NH per nm²: Zr(MeCp)₂Me(OMe) binds at N–H and loses Me as CH₄", "sort": "first ligand exchange", "process": "Steps of this sort occur in a precursor's half-cycle of atomic layer deposition. These molecules and this surface are one of many combinations that were calculated for comparison, and need not be a working process.", "equation": "N–H* + Zr(MeCp)₂Me(OMe) → N–Zr(MeCp)₂(OMe)* + CH₄", "notation": "A star marks what is bound to the surface. MeCp is methylcyclopentadienyl, Me is methyl and OMe is methoxo.", "surface": "β-Si₃N₄(0001) with 6.0 NH₂ and 6.0 NH per nm²", "molecules": ["Zr(MeCp)₂Me(OMe), methoxo(methyl)bis(methylcyclopentadienyl)zirconium", "CH₄, methane"], "series": [{"series": "on several surfaces: Zr(MeCp)₂Me(OMe) binds at X–H and loses Me as CH₄", "what_changes": "the surface", "here": "β-Si₃N₄(0001) with 6.0 NH₂ and 6.0 NH per nm²"}, {"series": "on β-Si₃N₄(0001) with 6.0 NH₂ and 6.0 NH per nm²: M(MeCp)₂Me(OMe) binds at N–H and loses Me as CH₄", "what_changes": "the central atom M", "here": "Zr"}], "method": {"slab": "The slab was cut from the bulk crystal, with five atomic planes. Its lowest layers are held at the bulk's places, and their cut bonds are capped with H. Its top was annealed with the learned potential PET-MAD-S 1.6, and r²SCAN+rVV10 then chose among several forms. The cell has r²SCAN+rVV10's own lattice constants. The crystal's own narrow channels run straight through the slab, to its held back. For this record DFT relaxed all but the 60 held atoms of the slab's 159 (Si₄₅N₆₉H₄₅), in a periodic cell of 13.16 by 13.16 Å at 120° (1.50 nm²) that is 30 Å high. Any DFT that went into making the slab beforehand, as for its lattice constants, was done in our DFT code, another plane-wave PAW code.", "dft": "Plane-wave PAW DFT in VASP 6.6.1, with a cutoff of 500 eV, the Γ point alone, Gaussian smearing of 0.01 eV and a dipole correction. Each gas is one molecule in a box, at the same cutoff. The PAW datasets are VASP's C_GW_new, H_GW, N_GW_new, O_GW_new, Si and Zr_sv_GW, whose projectors are applied in real space on slabs. Structures were converged on r²SCAN+rVV10's own forces, to 0.03 eV/Å unless a doubt says otherwise, by our optimiser, in which a learned potential only chooses the next point. Each energy is then a single point from a fresh start, with its total moment held at a whole number. Where a closed shell on a slab had orbitals that polarise easily, or a narrow gap, a start with opposed moments was tried too, and a triplet if that won, if the gap was narrow or, in r²SCAN+rVV10, if one atom had filled and empty levels close together. A molecule with a small gap was tried at other total moments. Other methods began from r²SCAN+rVV10's moments, and on a slab kept an open shell's total. The lowest state is given, and that search can miss a lower one. The values in HSE06-D3(BJ), rev-vdW-DF2 and RPBE are such single points on r²SCAN+rVV10's structures, and not those methods' own minima or saddles. RPBE has no dispersion term, so can put a state that dispersion binds, as it does a large adsorbed molecule, far too high. Short launches in RPBE start each run, seed its spins, and print the charges of r²SCAN+rVV10's orbitals, which they then hold still. Their energies and forces, of which VASP can warn, aren't used.", "search": "Paths were searched with the potential PET-MAD (PET-MAD-S 1.6, learned from r²SCAN without spin), with D3(BJ) added. From 9 choices of reacting atoms it relaxed 208 poses with the bonds half made, tried to climb from 32 of them to saddles, and drove the bonds from 20 other starts, and found 39 paths, repeats included. The choices were of these sorts: at an NH₂ bonded to one Si, with that group's own hydrogen; at an NH bonded to two Si, with that group's own hydrogen; at an NH₂ bonded to one Si, with the proton of a neighbour, an NH bonded to two Si; at an NH bonded to two Si, with the proton of a neighbour, an NH₂ bonded to one Si; at an NH bonded to two Si, with that group's own hydrogen, from a start that also touches an NH₂ bonded to one Si; at an NH₂ bonded to one Si, with that group's own hydrogen, from a start that also touches an NH bonded to two Si; at an NH₂ bonded to one Si, with that group's own hydrogen, from a start that also touches an NH₂ bonded to one Si. A second learned potential made 161 further searches for saddles and relaxed 200 poses of the adsorbed gas. 8 of the lowest paths were then tried in DFT. The record gives one that runs downhill from the gas if there is one, and otherwise the lowest, preferring those without side reactions. Each saddle has a negative curvature in DFT, and was followed down on both sides. A lower path, or another reaction altogether, may exist. Any barrier between the gas and the path's start wasn't searched for in DFT.", "clusters": "A value “on a cluster” is the slab's in HSE06-D3(BJ), plus the named method's less HSE06-D3(BJ)'s on C14H31N3OSi3Zr, which is cut from each structure around the reacting atoms, with H on its 8 cut bonds. A gas is its own cluster. Those runs are PySCF's, all-electron and scalar-relativistic (X2C), with density fitting and no counterpoise correction. The functionals are in x2c-TZVPPall with added diffuse functions, and the VV10 and rVV10 terms are evaluated on densities that were converged without them. Whatever the cluster leaves out, such as most of a molecule's binding by dispersion, stays the hybrid's. As a test of the cut, the change from r²SCAN+rVV10 to HSE06-D3(BJ) in the barrier differs by 0.07 eV between cluster and slab, or 4% of that value. In six other cases, ωB97M-V's values on a cluster lay a mean 0.07 eV (6%) from its values on the whole slab in our DFT code, mostly binding more, and 0.19 eV (25%) for one adsorption.", "zero_point_terms": "They are harmonic, from the vibrations of 13 atoms at and around the reacting bonds, with all the others held. Each is for r²SCAN+rVV10's own states, and needn't suit a method whose value is between others. None is given for a value whose free molecule isn't wholly among those atoms. DFT's are from central differences of 0.03 Å, which soften the turning of an X–H, so that a free H₂'s or HF's reads up to about 200i cm⁻¹. "}, "known_errors": ["This sort of step missed our check against measurements. Against 4 measured apparent activation energies, of silanes with silica's OH and of water with Al–CH₃, with zero-point terms added, r²SCAN+rVV10 was off by 0.27 eV on average (31% of their mean size), and too low in 2. On the same structures the error was 0.26 eV (30%) in HSE06-D3(BJ), 0.28 eV (33%) in rev-vdW-DF2, 0.48 eV (56%) in RPBE. Of 5 differences over 0.3 eV between those cases, r²SCAN+rVV10 had the right sign in 3, and was off by 0.45 eV (55%) on average. One reference was measured in supercritical CO₂, and one is our slope through two measured rates. No barrier of a metal precursor, or on a nitride, was checked. As a rough test of energies, one molecule's ligand exchanges in r²SCAN+rVV10 released this share of a whole cycle's measured heat, which includes the film's condensation: 72% for Al₂O₃. These checks, and any counts of repeated searches, are from calculations in our DFT code, another code. On our DFT code's structures for 81 cases, VASP's barriers and energies differed from that code's by a mean 0.016 eV in r²SCAN+rVV10 (1.4% of their mean size), by 0.009 eV or less in HSE06-D3(BJ) and RPBE (under 1%), and by 0.031 eV in rev-vdW-DF2 (3%). In the 38 quickest of 64 cases that were repeated whole, r²SCAN+rVV10's values differed by a median 0.013 eV (1%). But three of those searches ended with another path or site, and had values up to fourfold, or 1.5 eV, apart.", "In 97 random steps of this kind, searched with one potential, a second search with twice the tries found a path more than 0.1 eV lower, or one with no barrier, in 16, where barriers averaged 0.9 eV. Three slower ones hadn't ended, and neither search can find a mechanism that wasn't among its routes.", "In our DFT code, a finer k-mesh moved barriers and reaction energies by under 0.01 eV on average (under 1%), and by 0.17 eV at most.", "Energies are electronic ones, extrapolated to no smearing, with no zero-point, thermal or entropy terms and no spin–orbit coupling. They hold for this slab and coverage, and the slab's size wasn't varied for this case."], "reacting_bonds": {"site_and_mechanism": "at an NH₂ bonded to one Si, with that group's own hydrogen, from a start that also touches an NH bonded to two Si (as the search began, since a pair that it drew together doesn't meet on the path)", "bonds_to_form": ["H156–C187", "Zr160–N153"], "bonds_to_break": ["N153–H156", "Zr160–C187"], "pairs_that_the_search_drew_together": ["Zr160–N101"]}, "outcome": "One saddle was found on the path.", "values": [{"quantity": "barrier", "definition": "The energy of the saddle less that of the adsorbed complex. The path itself starts 0.05 eV above the latter, and no barrier between those two was calculated.", "eV": {"r²SCAN+rVV10": 1.59, "HSE06-D3(BJ)": 1.59, "rev-vdW-DF2": 1.59, "RPBE": 2.38, "ωB97M-V on a cluster": 1.86}, "agreement": "The slab's 3 methods with dispersion span 0.00 eV, or 0% of r²SCAN+rVV10's value.", "zero_point_term_to_add_eV": {"r²SCAN+rVV10": -0.09}}, {"quantity": "saddle's energy from the gas", "definition": "The energy of the saddle less that of the reactants apart. It's negative where the saddle lies below the gas's level.", "eV": {"r²SCAN+rVV10": 0.79, "HSE06-D3(BJ)": 0.74, "rev-vdW-DF2": 0.92, "RPBE": 2.8, "ωB97M-V on a cluster": 1.04}, "agreement": "The slab's 3 methods with dispersion agree on the sign, and span 0.18 eV, or 23% of r²SCAN+rVV10's value. RPBE, without dispersion, has the same sign as r²SCAN+rVV10."}, {"quantity": "reverse barrier", "definition": "The energy of the saddle less that of the path's end.", "eV": {"r²SCAN+rVV10": 2.1, "HSE06-D3(BJ)": 2.17, "rev-vdW-DF2": 2.07, "RPBE": 2.19, "ωB97M-V on a cluster": 2.4}, "agreement": "The slab's 3 methods with dispersion span 0.10 eV, or 5% of r²SCAN+rVV10's value.", "zero_point_term_to_add_eV": {"r²SCAN+rVV10": -0.05}}, {"quantity": "largest rise", "definition": "Each method's own largest rise from one state to a later one, between the reactants and the products, among the states that it calculated. In r²SCAN+rVV10 it's from the adsorbed complex to the saddle.", "eV": {"r²SCAN+rVV10": 1.59, "HSE06-D3(BJ)": 1.59, "rev-vdW-DF2": 1.59, "RPBE": 2.8, "ωB97M-V on a cluster": 1.86}, "agreement": "The slab's 3 methods with dispersion span 0.00 eV, or 0% of r²SCAN+rVV10's value.", "zero_point_term_to_add_eV": {"r²SCAN+rVV10": -0.09}}, {"quantity": "adsorption energy", "definition": "The energy of the adsorbed complex less that of the reactants apart. It's negative where the gas binds, before it reacts. Only places near the reacting sites were searched.", "eV": {"r²SCAN+rVV10": -0.79, "HSE06-D3(BJ)": -0.85, "rev-vdW-DF2": -0.68, "RPBE": 0.42, "ωB97M-V on a cluster": -0.82}, "agreement": "The slab's 3 methods with dispersion agree on the sign, and span 0.17 eV, or 22% of r²SCAN+rVV10's value. RPBE, without dispersion, has the opposite sign to r²SCAN+rVV10."}, {"quantity": "reaction energy", "definition": "The energy of the products apart less that of the reactants apart. It's negative where the step releases energy. The surface after was relaxed from this path's end, and may not be in its lowest form.", "eV": {"r²SCAN+rVV10": -1.13, "HSE06-D3(BJ)": -1.23, "rev-vdW-DF2": -0.98, "RPBE": 0.5, "ωB97M-V on a cluster": -1.17}, "agreement": "The slab's 3 methods with dispersion agree on the sign, and span 0.25 eV, or 22% of r²SCAN+rVV10's value. RPBE, without dispersion, has the opposite sign to r²SCAN+rVV10."}, {"quantity": "reaction energy to the lowest product found", "definition": "The same equation's energy, to the lowest product of a separate search over sites and conformers, which a learned potential proposed and DFT relaxed. No path to that product was calculated. This case's series take this value. Its route or site, before it relaxed: at an NH₂ bonded to one Si, with that group's own hydrogen. In it N134 is bonded to H140, Si86 and Zr160.", "eV": {"r²SCAN+rVV10": -1.43, "HSE06-D3(BJ)": -1.52, "rev-vdW-DF2": -1.28, "RPBE": 0.07}, "agreement": "The slab's 3 methods with dispersion agree on the sign, and span 0.24 eV, or 17% of r²SCAN+rVV10's value. RPBE, without dispersion, has the opposite sign to r²SCAN+rVV10."}, {"quantity": "reaction energy before anything leaves", "definition": "The energy of the path's end less that of the reactants apart.", "eV": {"r²SCAN+rVV10": -1.3, "HSE06-D3(BJ)": -1.43, "rev-vdW-DF2": -1.15, "RPBE": 0.61, "ωB97M-V on a cluster": -1.36}, "agreement": "The slab's 3 methods with dispersion agree on the sign, and span 0.28 eV, or 22% of r²SCAN+rVV10's value. RPBE, without dispersion, has the opposite sign to r²SCAN+rVV10."}, {"quantity": "desorption energy of what leaves", "definition": "The energy of the products apart less that of the path's end. It includes the surface's relaxation afterwards, and no barrier to it was searched for.", "eV": {"r²SCAN+rVV10": 0.18, "HSE06-D3(BJ)": 0.2, "rev-vdW-DF2": 0.17, "RPBE": -0.1, "ωB97M-V on a cluster": 0.19}, "agreement": "The slab's 3 methods with dispersion agree on the sign, and span 0.03 eV, or 17% of r²SCAN+rVV10's value. RPBE, without dispersion, has the opposite sign to r²SCAN+rVV10.", "zero_point_term_to_add_eV": {"r²SCAN+rVV10": -0.02}}], "rate_constants": {"about": "log₁₀ of rates in s⁻¹ over one saddle at one site, by harmonic transition-state theory. Each takes its method's energies, and r²SCAN+rVV10's quantum vibrations of the atoms that the zero-point terms cover, with those under 50 cm⁻¹ raised to that. The spread is that of the methods with dispersion. It isn't the whole error, since tunnelling, other paths, anharmonic motion and the other atoms' entropy are left out. None is given where a barrier is too low for the theory, or from a molecule that the method binds by under 3kT. They haven't been checked against measurements, and aren't rates of growth or etching.", "tables": [{"of": "From the adsorbed complex over the saddle. The molecule can desorb instead, so this doesn't rank gases by how readily they react.", "rates": [{"celsius": 100, "log10_per_second": {"r²SCAN+rVV10": -7.7, "HSE06-D3(BJ)": -7.8, "rev-vdW-DF2": -7.8, "RPBE": null, "ωB97M-V on a cluster": -11.4}, "spread_in_decades": 3.7}, {"celsius": 200, "log10_per_second": {"r²SCAN+rVV10": -3.5, "HSE06-D3(BJ)": -3.5, "rev-vdW-DF2": -3.5, "RPBE": null, "ωB97M-V on a cluster": -6.4}, "spread_in_decades": 2.9}, {"celsius": 300, "log10_per_second": {"r²SCAN+rVV10": -0.7, "HSE06-D3(BJ)": -0.7, "rev-vdW-DF2": -0.8, "RPBE": null, "ωB97M-V on a cluster": -3.1}, "spread_in_decades": 2.4}, {"celsius": 400, "log10_per_second": {"r²SCAN+rVV10": 1.2, "HSE06-D3(BJ)": 1.2, "rev-vdW-DF2": 1.2, "RPBE": null, "ωB97M-V on a cluster": -0.8}, "spread_in_decades": 2.0}]}, {"of": "Backwards from the path's end over the saddle. The molecule can desorb instead, so this doesn't rank gases by how readily they react.", "rates": [{"celsius": 100, "log10_per_second": {"r²SCAN+rVV10": -17.7, "HSE06-D3(BJ)": -18.7, "rev-vdW-DF2": -17.3, "RPBE": null, "ωB97M-V on a cluster": -21.7}, "spread_in_decades": 4.4}, {"celsius": 200, "log10_per_second": {"r²SCAN+rVV10": -12.0, "HSE06-D3(BJ)": -12.8, "rev-vdW-DF2": -11.7, "RPBE": null, "ωB97M-V on a cluster": -15.2}, "spread_in_decades": 3.5}, {"celsius": 300, "log10_per_second": {"r²SCAN+rVV10": -8.3, "HSE06-D3(BJ)": -9.0, "rev-vdW-DF2": -8.0, "RPBE": null, "ωB97M-V on a cluster": -11.0}, "spread_in_decades": 3.0}, {"celsius": 400, "log10_per_second": {"r²SCAN+rVV10": null, "HSE06-D3(BJ)": -6.3, "rev-vdW-DF2": null, "RPBE": null, "ωB97M-V on a cluster": null}}]}]}, "notes": ["HSE06-D3(BJ)'s exact exchange is on VASP's coarser grid (PRECFOCK = Fast). "], "states": {"about": "All of these are r²SCAN+rVV10's, unless a key names another method. An atom's number is its place in the cell, and a bonded neighbour is any atom within about 1.3 times the sum of the covalent radii, which at a saddle can be a mere contact. Energies count from the surface before the step, with any arriving gas far away. An imaginary wavenumber is from DFT's curvature along a direction that the optimiser's model gave, so its size is roughly a lower limit. Stiff vibrations are the harmonic ones above 1300 cm⁻¹, of the atoms around the reacting bonds alone. A slab's gap and edges are those of the whole thin slab at its k-points, surface states and underside included, so they aren't the material's own. Where a molecule has no bound empty level, its LUMO is a state of its box. The dipole is the whole cell's, and is positive where its positive end is on top. Bader's charges are from VASP's smooth valence density, in basins that critic2 found, and in tests lay up to 0.23 e from those of our DFT code (about 6% of Si's, and 10% of H's). Bader's charges are left out where their basins were doubtful, and on a slab with covalent bonds between like atoms, where their signs can mislead. Hirshfeld's are on another scale, and are usually several times smaller. ", "in_order": [{"state": "the surface before the step", "is": "a minimum", "lengths_Å": {"N153–H156": 1.01}, "stiff_vibrations_per_cm": [1529, 3391, 3498, 3598], "bonded_neighbours_Å": {"N101": "H125 1.02, Si65 1.71, Si89 1.71", "N153": "H159 1.01, H156 1.01, Si93 1.73", "H156": "N153 1.01"}, "bader_charges_e": {"N101": -2.02, "N153": -1.67, "H156": 0.43}, "hirshfeld_charges_e": {"N101": -0.32, "N153": -0.29, "H156": 0.1}, "gap_eV": {"r²SCAN+rVV10": 3.7, "HSE06-D3(BJ)": 4.14}, "band_edges_from_the_vacuum_eV": {"r²SCAN+rVV10": {"highest_filled": -4.24, "lowest_empty": -0.54}, "HSE06-D3(BJ)": {"highest_filled": -4.86, "lowest_empty": -0.73}}, "dipole_e_Å": 0.76}, {"state": "the arriving gas", "is": "a molecule of ZrC₁₄H₂₀O", "lengths_Å": {"Zr160–C187": 2.29}, "stiff_vibrations_per_cm": [1433, 1433, 2986, 3070, 3076], "bonded_neighbours_Å": {"Zr160": "O192 1.95, 11 C at 2.29 to 2.59", "C187": "H190 1.10, H189 1.10, H188 1.10, Zr160 2.29"}, "hirshfeld_charges_e": {"C187": -0.32}, "homo_lumo_gap_eV": {"r²SCAN+rVV10": 4.14, "HSE06-D3(BJ)": 4.94}}, {"state": "the adsorbed complex", "is": "a minimum off the path, the lowest that was found with the gas whole, which may lie at another site", "energy_eV": -0.79, "lengths_Å": {"Zr160–C187": 2.29, "Zr160–H147": 3.27, "C187–H155": 2.5}, "bonded_neighbours_Å": {"H147": "N143 1.01", "H155": "N152 1.01", "Zr160": "O192 1.94, 11 C at 2.29 to 2.57", "C187": "H190 1.10, H188 1.10, H189 1.10, Zr160 2.29"}, "hirshfeld_charges_e": {"H147": 0.09, "H155": 0.09, "C187": -0.3}, "gap_eV": {"r²SCAN+rVV10": 2.92, "HSE06-D3(BJ)": 3.88}, "dipole_e_Å": 0.88}, {"state": "the path's start", "is": "a minimum", "energy_eV": -0.75, "lengths_Å": {"H156–C187": 3.22, "Zr160–N153": 4.12, "N153–H156": 1.01, "Zr160–C187": 2.29, "Zr160–N101": 5.78}}, {"state": "the saddle", "is": "a saddle", "energy_eV": 0.79, "lengths_Å": {"H156–C187": 1.45, "Zr160–N153": 2.3, "N153–H156": 1.3, "Zr160–C187": 2.56, "Zr160–N101": 4.72}, "angles_deg": {"N153–H156–C187": 172, "Zr160–C187–H156": 55, "H156–N153–Zr160": 64, "C187–Zr160–N153": 69}, "imaginary_wavenumber_per_cm": 1255, "bonded_neighbours_Å": {"N101": "H125 1.02, Si65 1.72, Si89 1.72", "N153": "H159 1.03, H156 1.30, Si93 1.76, Zr160 2.30", "H156": "N153 1.30, Zr160 2.10", "Zr160": "O192 1.94, H156 2.10, N153 2.30, C178 2.42, C164 2.53, C161 2.53, C162 2.54, C166 2.55, C187 2.56, C165 2.56", "C187": "H190 1.09, H189 1.09, H188 1.10, Zr160 2.56"}, "hirshfeld_charges_e": {"N101": -0.31, "N153": -0.34, "H156": 0.03, "C187": -0.25}, "gap_eV": {"r²SCAN+rVV10": 2.9, "HSE06-D3(BJ)": 3.8}, "dipole_e_Å": 0.36, "other_bonds_since_the_reactants": "Zr160–C174, Zr160–C175 and Zr160–C179 parted"}, {"state": "the path's end", "is": "a minimum", "energy_eV": -1.3, "lengths_Å": {"H156–C187": 1.09, "Zr160–N153": 2.13, "N153–H156": 6.11, "Zr160–C187": 6.47, "Zr160–N101": 4.58}, "bonded_neighbours_Å": {"N101": "H125 1.02, Si65 1.71, Si89 1.72", "N153": "H159 1.02, Si93 1.73, Zr160 2.13", "H156": "C187 1.09", "Zr160": "O192 1.99, N153 2.13, 10 C at 2.53 to 2.65", "C187": "H188 1.09, H156 1.09, H190 1.09, H189 1.09"}, "hirshfeld_charges_e": {"N101": -0.31, "N153": -0.42, "H156": 0.04, "C187": -0.16}, "gap_eV": {"r²SCAN+rVV10": 3.17, "HSE06-D3(BJ)": 4.1}, "dipole_e_Å": 0.7}, {"state": "the surface after the step", "is": "a minimum", "lengths_Å": {"Zr160–N153": 2.13, "Zr160–N101": 4.58}, "stiff_vibrations_per_cm": [3359, 3401], "bonded_neighbours_Å": {"N101": "H125 1.02, Si65 1.71, Si89 1.72", "N153": "H159 1.02, Si93 1.73, Zr160 2.13", "Zr160": "O192 1.99, N153 2.13, 10 C at 2.53 to 2.65"}, "hirshfeld_charges_e": {"N101": -0.31, "N153": -0.42}, "gap_eV": {"r²SCAN+rVV10": 3.18, "HSE06-D3(BJ)": 4.1}, "band_edges_from_the_vacuum_eV": {"r²SCAN+rVV10": {"highest_filled": -4.3, "lowest_empty": -1.12}, "HSE06-D3(BJ)": {"highest_filled": -4.87, "lowest_empty": -0.77}}, "dipole_e_Å": 0.71}, {"state": "the leaving gas", "is": "a molecule of CH₄", "lengths_Å": {"H156–C187": 1.09}, "bonded_neighbours_Å": {"H156": "C187 1.09", "C187": "H189 1.09, H156 1.09, H188 1.09, H190 1.09"}, "bader_charges_e": {"H156": -0.01, "C187": 0.06}, "hirshfeld_charges_e": {"H156": 0.04, "C187": -0.16}, "homo_lumo_gap_eV": {"r²SCAN+rVV10": 9.67, "HSE06-D3(BJ)": 10.15}}]}, "structures": {"about": "Positions in Å of the reacting groups and the atoms that hold them, with the vacuum along +z. The slab is periodic in its plane, so two bonded atoms may be printed a cell apart. The minima and saddles are r²SCAN+rVV10's.", "the path's start": "Si65 5.08 9.18 11.56; Si89 3.89 11.63 13.02; Si93 7.72 8.95 13.02; N101 4.55 10.05 12.94; H125 4.11 9.41 13.60; N153 6.69 8.86 14.39; H156 6.01 9.60 14.48; H159 7.12 8.66 15.29; Zr160 6.20 9.44 18.44; C161 3.80 9.10 19.15; C162 3.79 8.82 17.76; C163 3.52 7.49 17.12; C164 4.12 10.01 17.08; C165 4.27 11.05 18.04; C166 4.06 10.49 19.32; H167 3.59 8.39 19.93; H168 4.06 7.38 16.18; H169 2.45 7.39 16.90; H170 3.79 6.67 17.78; H171 4.25 10.11 16.01; H172 4.53 12.08 17.83; H173 4.11 11.02 20.26; C174 7.59 8.15 20.14; C175 8.51 9.01 19.49; C176 9.63 8.60 18.58; C177 8.16 10.34 19.83; C178 7.03 10.31 20.67; C179 6.67 8.95 20.86; H180 7.57 7.07 20.06; H181 10.29 7.87 19.07; H182 10.23 9.46 18.28; H183 9.24 8.13 17.66; H184 8.67 11.23 19.48; H185 6.53 11.16 21.11; H186 5.85 8.58 21.47; C187 7.17 11.04 17.12; H188 8.21 10.76 16.90; H189 6.63 11.12 16.17; H190 7.19 12.04 17.57; C191 6.79 6.52 17.07; O192 6.57 7.86 17.36; H193 6.73 6.35 15.99; H194 6.04 5.87 17.55; H195 7.78 6.19 17.42", "the saddle": "Si65 5.08 9.18 11.56; Si89 3.89 11.62 13.02; Si93 7.73 8.96 13.06; N101 4.55 10.03 12.96; H125 4.03 9.39 13.57; N153 6.81 9.01 14.56; H156 7.49 9.75 15.39; H159 5.98 9.58 14.35; Zr160 6.77 8.32 16.75; C161 5.02 8.24 18.56; C162 4.30 8.19 17.34; C163 3.44 7.07 16.86; C164 4.51 9.43 16.68; C165 5.29 10.26 17.52; C166 5.62 9.52 18.68; H167 5.08 7.43 19.28; H168 3.61 6.84 15.81; H169 2.38 7.34 16.98; H170 3.61 6.16 17.45; H171 4.10 9.69 15.72; H172 5.61 11.26 17.30; H173 6.21 9.87 19.51; C174 9.06 5.91 18.63; C175 9.89 6.55 17.67; C176 11.02 5.91 16.93; C177 9.51 7.89 17.61; C178 8.41 8.10 18.52; C179 8.18 6.84 19.16; H180 9.12 4.86 18.90; H181 11.66 5.35 17.61; H182 11.63 6.66 16.43; H183 10.67 5.20 16.16; H184 10.05 8.68 17.11; H185 8.26 9.04 19.04; H186 7.44 6.65 19.93; C187 8.14 10.46 16.47; H188 9.15 10.49 16.05; H189 7.65 11.42 16.28; H190 8.26 10.40 17.55; C191 6.47 5.08 16.80; O192 6.66 6.41 16.42; H193 6.52 4.41 15.93; H194 5.49 4.94 17.28; H195 7.25 4.78 17.51", "the path's end": "Si65 5.09 9.19 11.56; Si89 3.89 11.63 13.01; Si93 7.74 8.98 13.12; N101 4.54 10.04 12.94; H125 4.04 9.38 13.54; N153 6.82 9.08 14.59; H156 10.40 12.94 17.69; H159 6.01 9.68 14.36; Zr160 6.81 8.70 16.69; C161 4.91 8.76 18.44; C162 4.26 8.44 17.21; C163 3.53 7.18 16.89; C164 4.41 9.56 16.36; C165 5.11 10.57 17.06; C166 5.39 10.09 18.35; H167 4.98 8.11 19.30; H168 3.78 6.81 15.90; H169 2.45 7.36 16.92; H170 3.75 6.40 17.62; H171 4.03 9.61 15.36; H172 5.39 11.55 16.67; H173 5.88 10.65 19.14; C174 8.62 8.20 18.55; C175 9.29 8.10 17.31; C176 10.00 6.87 16.85; C177 9.25 9.39 16.71; C178 8.57 10.27 17.59; C179 8.21 9.53 18.74; H180 8.48 7.39 19.25; H181 9.61 5.99 17.37; H182 11.07 6.92 17.09; H183 9.90 6.68 15.78; H184 9.68 9.66 15.76; H185 8.39 11.32 17.42; H186 7.72 9.91 19.62; C187 10.63 13.89 17.21; H188 10.94 13.71 16.18; H189 9.74 14.53 17.22; H190 11.43 14.38 17.76; C191 6.61 5.55 17.35; O192 6.68 6.72 16.59; H193 6.52 4.68 16.68; H194 5.74 5.55 18.02; H195 7.51 5.42 17.97"}, "run_times": ["search for the step's paths with the learned potential PET-MAD and D3(BJ) (195 atoms): 15,380 s on 16 vCPUs (AMD EPYC).", "first guesses at the step's saddles with the learned potential PET-MAD and D3(BJ) (195 atoms): 1,065 s on 16 vCPUs (AMD EPYC).", "searches for saddles and their ends with a learned potential, and not DFT, 3 runs (195 atoms): 63 to 367 s each on one shared H100.", "relaxations with a learned potential, and not DFT, 2 runs (190 to 195 atoms): 42 to 84 s each on one shared H100.", "checks of the proposed structures with the learned potential PET-MAD and D3(BJ), 2 runs (195 atoms): 61 to 791 s each on 8 vCPUs (AMD EPYC, Intel Xeon).", "search for the lowest product with the learned potential PET-MAD and D3(BJ) (195 atoms): 1,273 s on 16 vCPUs (AMD EPYC).", "single points of a molecule or a capped cluster in HSE06-D3(BJ), ωB97M-V, r²SCAN+rVV10, in a triple-zeta basis, in PySCF, 2 runs (5 to 17 atoms): 13 to 100 s each on 8 vCPUs (Intel Xeon).", "single points of a molecule or a capped cluster in HSE06-D3(BJ), ωB97M-V, r²SCAN+rVV10, in a triple-zeta basis, in PySCF (36 atoms): 522 s on 16 vCPUs (AMD EPYC).", "single points of a molecule or a capped cluster in HSE06-D3(BJ), ωB97M-V, r²SCAN+rVV10, in a triple-zeta basis, in PySCF, 4 runs (48 to 53 atoms): 718 to 1,091 s each on 32 vCPUs (AMD EPYC, Intel Xeon)."]}